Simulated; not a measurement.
{"formula": "LuTe", "space_group": "Fm-3m", "property": "optical response and colour of a metal", "method": {"name": "r²SCAN+rVV10", "program": "dft", "known_error": "In our tests on 21 metals, its reflectance near 633 nm missed the measured one by 4 percentage points in the median, but by 19 to 28 in copper, TiN and AuAl₂, and in an earlier test by 38 in VN."}, "notes": ["The spectrum is that of independent particles, without local fields or spin–orbit coupling. The free electrons' damping isn't calculated, but taken as 0.1 eV. The transitions between bands are smeared by 0.1 eV, and their lifetimes, which would smooth peaks and dips, are left out.", "A reflectance is a flat surface's at normal incidence, and the colour is that of its mirror reflection in daylight. They and ε are means over polarisations. The film is free-standing and has that mean ε, and the sunlight is AM1.5G. The sphere is far smaller than the wavelength, and a value for a range is a mean over photon energy. The dip is the lowest clear local minimum from 390 to 750 nm, and its place is only rough.", "The lowest plasmon is taken as the first energy at which ε₁ rises through zero with an ε₂ under 2, or under 5 if that zero is sharp. The strongest peak of energy loss can lie far higher.", "The remaining notes are on the crystal's structure and ground state.", "A real form can lie above another if it is made at high pressure or temperature. DFT can also misrank two forms, as r²SCAN puts rutile above anatase, and hcp Co above bcc."], "caution": "The crystal's structure or ground state is in some doubt; see the notes after the results.", "structure": {"cell": {"a": 5.99}, "sites": [["Lu", "4a", 0, 0, 0], ["Te", "4b", 0.5, 0.5, 0.5]], "relaxed_in": "r²SCAN+rVV10", "starting_structure": "a measured one from the Crystallography Open Database"}, "values": {"unscreened_plasma_energy_of_free_electrons_eV": 6.21, "lowest_plasmon_eV": 2.66, "interband_onset_eV": null, "width_of_clear_window_above_plasmon_eV": 0.0, "reflectance_percent": {"450 nm": 11, "550 nm": 40, "633 nm": 52, "650 nm": 54}, "permittivity_at_633_nm": {"ε1": -3.7, "ε2": 5.1}, "dip_in_reflectance": {"wavelength_nm": 440, "reflectance_percent": 8}, "interband_ε2": {"0.5 eV": 4.2, "0.75 eV": 2.9, "1 eV": 3.0, "1.25 eV": 4.4, "1.5 eV": 5.2, "2 eV": 4.5, "3 eV": 1.6, "5 eV": 10}, "plasmonic_quality_−ε1/ε2_at_633_nm": 0.72, "colour_CIELAB": {"L*": 70, "a*": -2, "b*": 39, "C*": 39}, "sunlight_absorbed_by_an_opaque_piece_percent": 40, "daylight_through_a_10_nm_film_percent": 63, "absorption_of_a_small_sphere_in_water_um2_per_um3": {"400 to 700 nm": 35, "700 to 1350 nm": 11}, "mean_interband_ε2_from_800_to_2500_nm": 3.8}, "ground_state": {"method": "r²SCAN+rVV10", "program": "dft", "energy_above_hull_meV_per_atom": 68, "magnetic_order": "none"}, "notes_on_the_results": {"notes": ["With the transitions between bands, the lowest plasmon lies at 2.66 eV, where the mean ε₁ rises through zero and ε₂, with the free electrons' part, is 2.2. With such a loss a zero counts only if its width is under a fifth of its energy, and this one's width is 0.48 eV.", "Up to 8 eV, the mean ε₂ of the transitions between bands has local peaks of 5.2 at 1.6 eV and 12 at 5.5 eV. It is already over 1 at 0.3 eV, the lowest energy that is looked at, so no onset is given. It is over 1 at the plasmon, so no clear window, in which it would stay under 1, opens there.", "Between 0.5 and 5 eV, a small sphere of it in water absorbs with its most prominent peak at 2.52 eV, where its cross-section for each volume is 52 μm² per μm³ and ε is −1.0 + 3.3i. The sphere's plasmon needs ε₁ near −3.5 and a small ε₂.", "The remaining notes are on the crystal's structure and ground state.", "Another structure of this formula, one from the Materials Project in space group P-6m2, lies 62 meV per atom below the crystal."]}, "run_times": {"this_property": ["r²SCAN+rVV10 single point with independent-particle optics (2 atoms, 10×10×10 k-mesh, 21 empty bands): 40 s on 4 vCPUs (AMD EPYC)."]}}